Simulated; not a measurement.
{"formula": "Li3YBi2S6", "space_group": "C2/m", "property": "orbital make-up of the electronic states", "method": {"name": "r²SCAN, with Löwdin's projections of the states", "program": "our DFT code", "known_error": "In our tests on 61 crystals, our DFT code and VASP agreed within 0.05 eV on a centre and 1 point on a share nine times in ten, but another choice of orbitals often changes a share by 10 to 60% of itself, and typically moves a centre by 0.1 eV, or by 0.3 for an early metal's d and 0.7 for a metal's p."}, "notes": ["Our DFT code projects the states on free atoms' orbitals, made orthogonal by Löwdin's method, and our own script averages over energy, so counts and shares are approximate.", "A shell's centre is the mean energy of the middle 80% of its filled states, over all its element's atoms, and its marks are the means around their 10% and 90% points. Its count includes its share of the bonds, so a formally empty shell has one too.", "Energies are from the valence-band top, and states are counted down to −17 eV. A shell may have gaps between its marks, so its centre is a mean and needn't be a level. Weight in a distant band can pull a mark far out, and the centre too.", "The shares of the highest filled and the lowest empty state are means over any states that are degenerate with them. Those within 0.3 eV can differ, since a flatter band nearby can outweigh that state.", "The rest of the states lies in shells that aren't named, such as most elements' outer s, or in no orbital, as between the atoms. Most metals' empty p shells aren't projected on, so their neighbours' counts and shares take in part of that weight.", "The d shell of Y is wide enough to take in part of the neighbours' states, so its weight in the filled states can be too high.", "These states are calculated without spin–orbit coupling, which would split Bi 6p.", "The remaining notes are on the crystal's structure and ground state.", "Without spin–orbit coupling, the gap in r²SCAN of a compound of Pb, Bi or Po can be far wider than the real one, as it is in PbTe and Bi₂Te₃.", "With spin–orbit coupling a gap in r²SCAN is usually too narrow, so it needn't be nearer the real one than the gap without."], "values": {"filled_shells": {"Y 4d": {"electrons_per_atom": 1.8, "centre_eV": null, "lower_mark_eV": null, "upper_mark_eV": -1.1}, "Bi 6s": {"electrons_per_atom": 2.0, "centre_eV": -9.78, "lower_mark_eV": -13.5, "upper_mark_eV": -1.9}, "Bi 6p": {"electrons_per_atom": 2.1, "centre_eV": null, "lower_mark_eV": null, "upper_mark_eV": -2.4}, "S 3p": {"electrons_per_atom": 4.9, "centre_eV": -2.22, "lower_mark_eV": -4.1, "upper_mark_eV": -0.9}}, "shares_within_0.3_eV_of_the_valence_band_top_percent": {"S 3p": 82, "Bi 6s": 13, "Y 4d": 3, "Bi 6p": 1, "the rest": 2}, "shares_within_0.3_eV_of_the_conduction_band_bottom_percent": {"Bi 6p": 57, "S 3p": 18, "Y 4d": 1, "the rest": 23}, "shares_of_the_highest_filled_state_percent": {"S 3p": 84, "Bi 6s": 14, "the rest": 2}, "shares_of_the_lowest_empty_state_percent": {"Bi 6p": 61, "S 3p": 18, "the rest": 21}}, "structure": {"cell": {"a": 6.849, "b": 11.874, "c": 6.661, "beta": 110.05}, "sites": [["Li", "2a", 0, 0, 0], ["Li", "4g", 0, 0.324, 0], ["Y", "2d", 0, 0.5, 0.5], ["Bi", "4h", 0, 0.1656, 0.5], ["S", "4i", 0.2584, 0, 0.7556], ["S", "8j", 0.249, 0.337, 0.7572]], "relaxed_in": "r²SCAN", "starting_structure": "a calculated one from the Alexandria database"}, "ground_state": {"method": "r²SCAN", "program": "our DFT code", "energy_above_hull_meV_per_atom": 2, "magnetic_order": "none"}, "notes_on_the_results": {"notes": ["Part of Y 4d lies far down, among the s bands, which pull its lower mark down to −12.2 eV, and can pull its centre too, which comes out at −3.80 eV, so neither is given as a value.", "Part of Bi 6p lies far down, among the s bands, which pull its lower mark down to −12.3 eV, and can pull its centre too, which comes out at −4.57 eV, so neither is given as a value."]}, "run_times": {"this_property": ["Our DFT code, r²SCAN single point with density of states (12 atoms, 100 k-points, 900-point k-mesh for the density of states): 48 s on 16 vCPUs (Intel Xeon)."]}}